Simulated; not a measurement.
{"formula": "SrCF", "space_group": "C2/m", "property": "point defect", "of": {"defect": "F vacancy"}, "method": {"name": "HSE06 supercell at one k-point, with the atoms held where r²SCAN left them after a search in PBEsol, and corrected for its size", "program": "VASP 6.6.1, with our DFT code for the band gap and the permittivities, and pydefect 0.10.1 for the correction", "known_error": "Seven anion vacancies' levels were 0.5 eV from measured ones on average."}, "notes": ["Charges from +3 to −1 were calculated, in a supercell of 48 atoms whose images lie 9.7 Å apart. There, at one mean-value k-point, away from Γ, VASP relaxed eleven defect structures with PBEsol, and then, with r²SCAN, the best at each charge that the defect held. A relaxation stops, often at its first step in the second functional, once it is predicted to gain under 4 meV more in the first or 8 meV in the second, and that gain is counted. One that runs out of steps may have up to 50 meV left. The size correction (after Kumagai and Oba) uses a static permittivity of 7.3 to 7.4 by axis.", "The remaining notes are on the crystal's structure and ground state.", "The gap in r²SCAN is typically 20 to 30% too narrow, by our tests."], "caution": "Some of these results are doubtful; see the notes after them.", "values": {"host_band_gap_eV": 5.02, "stable_charges": [1, 0], "transition_levels": [{"charges": "+1/0", "above_valence_band_eV": 4.04, "below_conduction_band_eV": 0.98}]}, "structure": {"cell": {"a": 7.198, "b": 4.097, "c": 7.235, "beta": 95.52}, "sites": [["Sr", "4i", 0.1469, 0, 0.2676], ["C", "4i", 0.453, 0, 0.0682], ["F", "4i", 0.1775, 0, 0.613]], "relaxed_in": "r²SCAN", "starting_structure": "a calculated one from the Alexandria database"}, "ground_state": {"method": "r²SCAN", "program": "our DFT code", "energy_above_hull_meV_per_atom": 16, "magnetic_order": "none"}, "notes_on_the_results": {"notes": ["VASP then ran HSE06 on two of the defect's structures and on the perfect cell, with the atoms held. Those are the states that were stable in r²SCAN or might become so, and the hybrid hasn't tested any other charge. The valence-band top is the perfect cell's highest level, moved by r²SCAN's step from its k-point to the true top, and the gap of 5.0 eV is HSE06's by our DFT code.", "As the Fermi level rises through the gap, the defect's charge goes from +1 to 0. (+1/0) lies 4.04 eV above the valence-band top and 0.98 eV below the conduction-band bottom. No negative state was found to be stable in the gap.", "Counting from the valence-band top, the study from r²SCAN's energies, in the same gap, has (+1/0) at 3.92 eV.", "At a charge of +1, its 4 nearest Sr (at first 2.49 to 2.57 Å away) move about 0.2 Å outwards, and its 3 nearest F (at first 2.89 Å away) move about 0.25 Å inwards. At a charge of 0, with one unpaired electron and 65% of the atoms' spin on four Sr, its 4 nearest Sr (at first 2.49 to 2.57 Å away) move about 0.05 Å outwards, and its 3 nearest F (at first 2.89 Å away) move by under 0.05 Å on average.", "HSE06 often makes so wide a gap too narrow, by a few tenths of an eV or, in the widest, by over 2 eV, so levels may lie further from one edge or both than is given, and one just inside the true gap may be missed."]}, "run_times": {"this_property": ["Our DFT code, r²SCAN single point (6 atoms, 96 k-points): 5 s on 4 vCPUs (AMD EPYC).", "Our DFT code, HSE06 single point with band energies (6 atoms, 50 k-points, bands at 2 k-points): 14 s on 16 vCPUs (AMD EPYC).", "Our DFT code, r²SCAN single point with band energies (6 atoms, 192 k-points, bands at 4 k-points): 7 s on 4 vCPUs (AMD EPYC).", "Our DFT code, r²SCAN DFPT Γ-point phonons, permittivity and Born charges with their ground state (6 atoms, 96 k-points, further k-points of its own for the field's response): 11 s on 16 vCPUs (AMD EPYC).", "pydefect, finite-size charge corrections, 11 runs: 2 to 3 s each on 4 vCPUs, summing to 29 s.", "Its runs, timed or not, include those on the perfect crystal, and the semilocal search for the defect's structures."]}}